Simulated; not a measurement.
{"formula": "Ce3Al4Si6", "space_group": "P-3m1", "property": "surface energy and work function", "of": {"face": "(1 0 -1 0)", "termination": "Al2Si3, with 3 Ce at 1.20 Å beneath it as cut"}, "method": {"name": "r²SCAN on a slab", "program": "dft"}, "notes": ["The slab is bare and stoichiometric. A learned potential (PET-OMat) chose its cut and starting positions, from which r²SCAN relaxed it.", "The remaining notes are on the crystal's structure and ground state.", "r²SCAN leaves the 4f electron of trivalent Ce at the Fermi level, which can make an insulator a metal. A partly filled 4f shell has several states in r²SCAN, and a calculation can end in one that is up to 0.1 eV per atom above the lowest.", "r²SCAN can give a metal moments that are too large, or that the real one lacks, and can choose the wrong order."], "caution": "Some of these results are doubtful; see the notes after them.", "structure": {"cell": {"a": 4.167, "c": 18.148}, "sites": [["Ce", "1a", 0, 0, 0], ["Ce", "2c", 0, 0, 0.3888], ["Al", "2d", "1/3", "2/3", 0.1413], ["Al", "2d", "1/3", "2/3", 0.7557], ["Si", "2d", "1/3", "2/3", 0.2813], ["Si", "2d", "1/3", "2/3", 0.5038], ["Si", "2d", "1/3", "2/3", 0.8964]], "relaxed_in": "r²SCAN", "starting_structure": "a calculated one from the Materials Project", "slab": {"atoms": 52, "thickness_A": 14.4, "surface_cell": {"a": 4.17, "b": 18.15, "gamma": 90.0}}}, "values": {"surface_energy_J_per_m2": null, "work_function_eV": null}, "ground_state": {"method": "r²SCAN", "program": "dft", "energy_above_hull_meV_per_atom": 0, "magnetic_order": "ferromagnetic", "kind_of_order_is_decided_in_this_method": false}, "notes_on_the_results": {"notes": ["Those differ slightly, which adds to the error of any difference between the runs, and can by itself fail a check.", "The slab, or the cell that it's set against, may not have kept the crystal's state of spins and orbitals. So its figures are unreliable, and none is given as a value.", "The cut breaks 10.6 Al–Si (2.50 Å), 10.6 Ce–Si (3.06 to 3.17 Å), 5.3 Ce–Al (3.51 to 3.55 Å) and 2.6 Si–Si (2.41 Å) bonds per nm², besides 5.3 Al–Al (3.05 Å) contacts, for the two new faces together.", "The remaining notes are on the crystal's structure and ground state.", "The magnetic order is undecided, since the lowest states are too close to rank with confidence.", "A distortion to a lower symmetry shifts atoms by up to 0.01 Å, which is averaged out in the structure that is given."], "on_the_method": {"known_error": "None applies, since it gives no value."}}, "run_times": {"this_property": ["The learned potential PET-OMat, first guess at the structure, which DFT may not use (26 atoms): 20 s on 4 vCPUs (AMD EPYC).", "The learned potential PET-OMat, screening and relaxations of candidate slabs, 4 runs: from 76 s (at most 96 atoms, 1 face) to 4.3 min (at most 200 atoms, 5 faces) on 16 vCPUs (AMD EPYC), summing to 12 min.", "r²SCAN relaxation in a fixed cell (104 atoms, 10 k-points, spin-polarised, cell with vacuum, 6 steps): 13 min on 16 vCPUs (AMD EPYC).", "r²SCAN single point (104 atoms, 21 k-points, spin-polarised, cell with vacuum): 11 min on 16 vCPUs (AMD EPYC).", "r²SCAN single point, with its SCF unconverged, 3 runs (spin-polarised): from 14 min (26 atoms, 351 k-points) to 27 min (26 atoms, 441 k-points) on 16 vCPUs (AMD EPYC), summing to 62 min.", "r²SCAN single point, 4 runs (spin-polarised): from 18 min (26 atoms, 416 k-points) to 94 min (26 atoms, 441 k-points) on 32 vCPUs, summing to 2.9 h.", "r²SCAN single point (26 atoms, 104 k-points, spin-polarised, cell with vacuum): 25 min on 16 vCPUs (AMD EPYC).", "r²SCAN relaxation in a fixed cell (26 atoms, 45 k-points, spin-polarised, cell with vacuum, 4 steps): 11 min on 16 vCPUs (AMD EPYC).", "r²SCAN relaxation in a fixed cell (52 atoms, 18 k-points, spin-polarised, cell with vacuum, 6 steps): 85 min on 32 vCPUs (AMD EPYC).", "r²SCAN relaxation in a fixed cell, with its SCF unconverged (52 atoms, 18 k-points, spin-polarised, cell with vacuum): 14 min on 16 vCPUs (AMD EPYC).", "Together these used 177 vCPU-hours.", "These runs were for 3 cuts of its faces together."]}}